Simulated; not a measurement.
{"formula": "C2H6ClN5O4", "space_group": "P-1", "property": "effective masses", "method": {"name": "r²SCAN+rVV10 without spin–orbit coupling or phonons, as the bare bands' conductivity masses, averaged over each edge's carriers at 300 K", "program": "The DFT code and BoltzTraP2 26.3.1"}, "notes": ["A carrier's mass is the harmonic mean over directions.", "The distance to the next band is the least at one k-point, among the states within 0.1 eV of the edge.", "A density-of-states mass gives the effective density of states at 300 K, and can lie under the conductivity mass where a band isn't parabolic.", "Values are capped at 50 mₑ. A heavier mass is only rough, and the interpolation's noise can make it far too light.", "Coordinates of k are in the reciprocal axes of the conventional cell.", "The remaining notes are on the crystal's structure and ground state.", "In a crystal of molecules, the gap in r²SCAN+rVV10 was typically 35 to 45% narrower than by G₀W₀ in our tests."], "caution": "Some of these results are doubtful; see the notes after them.", "values": {"electron_mass_mₑ": 4.3, "electron_masses_by_direction_mₑ": {"at 24° from [101]": 2.0, "at 6° from [10−1]": 8.5, "at 3° from the normal to the ac plane": 15}, "electron_density_of_states_mass_mₑ": 7.9, "effective_density_of_conduction_states_at_300_K_per_cm3": 5.6e+20, "conduction_bottom_at": "Γ", "distance_to_the_next_conduction_band_eV": 0.01, "hole_mass_mₑ": 18, "hole_masses_by_direction_mₑ": {"at 10° from a": 8.0, "at 16° from the normal to the ab plane": 27, "at 3° from the normal to the ac plane": "over 50"}, "hole_density_of_states_mass_mₑ": 14, "effective_density_of_valence_states_at_300_K_per_cm3": 1.3e+21, "valence_top_at": "zone-boundary point k = (0, 0.5, 0)", "distance_to_the_next_valence_band_eV": 0.14}, "structure": {"cell": {"a": 5.27, "b": 7.562, "c": 8.894, "alpha": 74.66, "beta": 83.62, "gamma": 83.74}, "sites": [["C", "2i", 0.0078, 0.1045, 0.1895], ["C", "2i", 0.2154, 0.9374, 0.3867], ["H", "2i", 0.0717, 0.1734, 0.7053], ["H", "2i", 0.181, 0.7063, 0.9722], ["H", "2i", 0.2051, 0.335, 0.1801], ["H", "2i", 0.2457, 0.6664, 0.4998], ["H", "2i", 0.2815, 0.9258, 0.9294], ["H", "2i", 0.4355, 0.8049, 0.5583], ["O", "2i", 0.2268, 0.4575, 0.9139], ["O", "2i", 0.2376, 0.3877, 0.6688], ["O", "2i", 0.382, 0.5448, 0.2457], ["O", "2i", 0.4328, 0.1758, 0.8781], ["N", "2i", 0.0316, 0.9352, 0.2889], ["N", "2i", 0.1458, 0.8427, 0.9259], ["N", "2i", 0.175, 0.2011, 0.227], ["N", "2i", 0.2773, 0.7937, 0.5056], ["N", "2i", 0.307, 0.0994, 0.3521], ["Cl", "2i", 0.3799, 0.3697, 0.8039]], "relaxed_in": "r²SCAN+rVV10", "starting_structure": "a measured one from the Crystallography Open Database"}, "ground_state": {"method": "r²SCAN+rVV10", "program": "dft", "energy_above_hull_meV_per_atom": 556, "magnetic_order": "none"}, "notes_on_the_results": {"notes": ["The valence band comes within 0.02 eV of its top at Γ too.", "Holes, whose edge lies at the zone-boundary point k = (0, 0.5, 0): 8.01 mₑ at 10° from a, 27.3 at 16° from the normal to the ab plane and 470 at 3° from the normal to the ac plane, with a harmonic mean of 18.3. Their band comes within 0.02 eV of that edge at Γ, where the gap counts as direct. Their density-of-states mass, with all bands and valleys, is 13.6 mₑ. At the edge's own wavevector, the next band lies 0.33 eV lower. Among the states within 0.1 eV of the edge, that vertical distance falls to about 0.14 eV.", "HSE06 puts the conduction bottom at zone-boundary point k = (0.5, 0, 0.5), so the electrons' masses may differ from these."], "on_the_method": {"known_error": "We have no test on crystals of molecules or on bands as narrow as its electrons' and holes', whose masses depend strongly on the functional, and whose real carriers often hop as small polarons."}}, "run_times": {"this_property": ["r²SCAN+rVV10 single point with band energies, 5 runs (36 atoms, 30 k-points): from 12 s (bands at 82 k-points) to 25 s (bands at 320 k-points) on 16 vCPUs (AMD EPYC), summing to 90 s.", "BoltzTraP2, band interpolation and Boltzmann transport (36 atoms, 5 bands, 522 irreducible k-points): 7 s on 4 vCPUs (AMD EPYC).", "Together these used 24 vCPU-minutes."]}}